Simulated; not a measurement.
{"formula": "SrMgGe", "space_group": "Pnma", "property": "point defect", "of": {"defect": "Mg on Sr's site"}, "method": {"name": "r²SCAN supercell at one k-point, searched from several starting structures in PBEsol, corrected for its size, and set against HSE06's band edges", "program": "VASP 6.6.1, with our DFT code for the band edges and the permittivity, and pydefect 0.10.1 for the correction", "known_error": "This sort of defect wasn't checked systematically, but donors' levels deeper than 0.1 eV were 0.4 eV from measured ones on average, and anion vacancies' 0.6 eV; formation energies were 0.5 eV off for Schottky and Frenkel pairs, nearly all in halides, and a like calculation of neutral oxygen vacancies was 0.8 eV off."}, "notes": ["Charges from +2 to −2 were calculated, in a supercell of 48 atoms whose images lie 11.6 Å apart. There, at one mean-value k-point, away from Γ, VASP relaxed 15 defect structures with PBEsol, and then, with r²SCAN, the best at each charge that the defect held. A relaxation stops, often at its first step in the second functional, once it is predicted to gain under 4 meV more in the first or 8 meV in the second, and that gain is counted. One that runs out of steps may have up to 50 meV left. The size correction (after Kumagai and Oba) uses a static permittivity of 23 to 31 by axis, from our DFT code's perturbation theory with r²SCAN. That functional gives this crystal a direct gap of only 0.32 eV, so the permittivity is a rough one, from a coarse k-mesh that avoids the points of high symmetry.", "Aligned by the mean electrostatic potential, HSE06's valence-band top lies 0.12 eV below r²SCAN's, and its conduction-band bottom 0.02 eV below r²SCAN's, whose gap is 0.30 eV with the supercell's settings. Unless it is said below, a deep level stays put while those edges move, so its depth changes by that edge's shift.", "An electron that might trap itself beside it wasn't sought. Only the nearest neighbours are listed, so longer bonds may be left out.", "The remaining notes are on the crystal's structure and ground state.", "A real form can lie above another if it is made at high pressure or temperature. DFT can also misrank two forms, as r²SCAN puts rutile above anatase, and hcp Co above bcc."], "caution": "The crystal's structure or ground state is in some doubt; see the notes after the results.", "values": {"host_band_gap_eV": 0.39, "stable_charges": [0], "transition_levels": [], "formation_energy_with_fermi_level_at_valence_band_top_eV": {"0": 0.58}, "formation_energy_with_fermi_level_in_mid_gap_eV": 0.58, "growth_for_these_energies": {"favours_the_defect": "most", "chemical_potentials_from_elements_at_0_K_eV": {"Mg": 0.0, "Sr": -0.81}, "in_equilibrium_with": ["solid Sr₅Mg₁₉Ge₁₂ from the Materials Project"]}, "opposite_growth": {"chemical_potentials_from_elements_at_0_K_eV": {"Mg": -0.09, "Sr": -0.15}, "in_equilibrium_with": ["solid Sr₂Ge from the Materials Project"], "adds_to_formation_energy_eV": 0.75}}, "structure": {"cell": {"a": 7.842, "b": 4.605, "c": 8.567}, "sites": [["Sr", "4c", 0.0151, 0.25, 0.1834], ["Mg", "4c", 0.1413, 0.25, 0.5629], ["Ge", "4c", 0.2803, 0.25, 0.8914]], "relaxed_in": "r²SCAN", "starting_structure": "a calculated one from the Materials Project"}, "ground_state": {"method": "r²SCAN", "program": "our DFT code", "energy_above_hull_meV_per_atom": 11, "magnetic_order": "none"}, "notes_on_the_results": {"notes": ["The defect is neutral at every Fermi level, with no level in the gap.", "At a charge of 0, it has 5 Ge at 2.93 to 3.41 Å, 6 Mg at 3.35 to 3.63 Å and 2 Sr at 3.76 Å, where Sr had 5 Ge at 3.25 to 3.33 Å, 6 Mg at 3.40 to 3.69 Å and 2 Sr at 3.90 Å.", "The remaining notes are on the crystal's structure and ground state.", "The crystal lies 11 meV per atom above another structure of this formula, one built by analogy with a form of BaMgGe, in space group P4/nmm.", "In r²SCAN, a gap as narrow as this crystal's is often half the real one, or less."]}, "run_times": {"this_property": ["Our DFT code, r²SCAN single point (12 atoms, 45 k-points): 9 s on 4 vCPUs (AMD EPYC).", "Our DFT code, HSE06 single point with band energies (12 atoms, 54 k-points, bands at 4 k-points): 85 s on 16 vCPUs (AMD EPYC).", "Our DFT code, r²SCAN single point with band energies (12 atoms, 72 k-points, bands at 4 k-points): 10 s on 4 vCPUs (AMD EPYC).", "Our DFT code, r²SCAN DFPT permittivity and Born charges with their ground state (12 atoms, 45 k-points): 1.7 min on 16 vCPUs (AMD EPYC).", "Our DFT code, r²SCAN DFPT Γ-point phonons with their ground state (12 atoms, 45 k-points): 11 min on 16 vCPUs (AMD EPYC).", "pydefect, finite-size charge corrections, 12 runs: 2 to 4 s each on 4 vCPUs (Intel Xeon), summing to 34 s.", "Its runs, timed or not, include those on the perfect crystal, and any on an element, but not those behind its hull of competing phases."]}}